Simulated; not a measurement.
{"formula": "Ti5AlSb3", "space_group": "P6_3/mcm", "property": "electric field gradients and quadrupole couplings", "method": {"name": "r²SCAN", "program": "dft", "known_error": "In our tests on 74 crystals, 83 quadrupole couplings of various elements lay typically 10% from the measured ones, and within 25% four times in five, though small ones can be far off."}, "notes": ["The gradients are for atoms at rest. Vzz is the tensor's principal value of largest size. A coupling is the size of eQVzz/h, for the isotope's tabulated quadrupole moment Q (Stone, IAEA, INDC(NDS)-0833, 2021). A site's number counts its element's sites in the structure's order.", "Spin–orbit coupling is left out, which can move the gradients at and beside Sb. In our tests it moved some heavy elements' by next to nothing, and Bi's in Bi₂Se₃ by over half."], "caution": "Some of these results are doubtful; see the notes after them.", "structure": {"cell": {"a": 8.22, "c": 5.507}, "sites": [["Ti", "4d", "1/3", "2/3", 0], ["Ti", "6g", 0.2723, 0, 0.25], ["Al", "2b", 0, 0, 0], ["Sb", "6g", 0.6139, 0, 0.25]], "relaxed_in": "r²SCAN", "starting_structure": "a guess, made by putting other elements into another crystal's structure, and relaxing or resizing it with learned potentials"}, "values": {"sites": {"Ti1": {"Vzz_1e21_V_per_m2": -2.94, "asymmetry": 0.0, "isotope": "49Ti", "quadrupole_coupling_size_MHz": 17.6, "highest_NQR_line_MHz": 3.77}, "Ti2": {"Vzz_1e21_V_per_m2": -1.63, "asymmetry": 0.25, "isotope": "49Ti", "quadrupole_coupling_size_MHz": 9.74, "highest_NQR_line_MHz": 2.08}, "Al": {"Vzz_1e21_V_per_m2": 0.12, "asymmetry": 0.0, "isotope": "27Al", "quadrupole_coupling_size_MHz": 0.409, "highest_NQR_line_MHz": 0.123}, "Sb": {"Vzz_1e21_V_per_m2": -8.11, "asymmetry": 0.31, "Vzz_axis": "at right angles to c", "isotope": "121Sb", "quadrupole_coupling_size_MHz": 106, "highest_NQR_line_MHz": 31.4}}}, "ground_state": {"method": "r²SCAN", "program": "dft", "energy_above_hull_meV_per_atom": 0, "magnetic_order": "none"}, "notes_on_the_results": {"notes": ["By Löwdin's projections, Sb's p orbital along the axis of Vzz holds 1.32 electrons, and the two across it 1.20 each on average. These counts move charge from anions to cations, so they compare only between sites with like neighbours, and to about 0.03 electron. In our tests an imbalance of under 0.2 electron followed the gradient poorly.", "At Ti1, Ti2 and Al, a coarser mesh of k-points may change the gradient by up to a quarter, or by 0.04 × 10²¹ V/m² where it is small."]}, "run_times": {"this_property": ["r²SCAN single point with electric field gradients (18 atoms, 768 k-points): 22 s on 16 vCPUs (AMD EPYC).", "r²SCAN single point with electric field gradients (18 atoms, 324 k-points): 30 s on 4 vCPUs (AMD EPYC).", "r²SCAN single point (18 atoms, 324 k-points): 46 s on 4 vCPUs (AMD EPYC).", "Together these used 11 vCPU-minutes."]}}